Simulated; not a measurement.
{"formula": "LaTa2Fe9", "space_group": "R-3m", "property": "magnetocrystalline anisotropy and orbital moments", "method": {"name": "r²SCAN with spin–orbit coupling, by second variation with a local stand-in for r²SCAN's exchange–correlation kernel in the spins' response", "program": "dft", "known_error": "On 20 ferromagnetic metals in our tests, given their measured structures and orders, it had the measured easy direction for 15 and the anisotropy constant within a factor of two for 10, but another order can reverse its sign."}, "notes": ["Orbital moments are means over a site's atoms, within atomic spheres, in second variation, and positive where parallel to the atom's spin.", "The anisotropy field is 2K/M, the magnetic hardness is √(K/μ₀M²), and the bound on the energy product is for a coercivity as large as that field.", "With so heavy an element, second variation can be a third off a self-consistent result.", "The finest k-mesh has 6,912 points, with 102 empty bands and a smearing of 0.1 eV.", "The anisotropy is for 0 K, and includes the dipolar energy. We haven't tested the orbital moments against measurements.", "An element's sites are numbered as they come in the structure.", "The remaining notes are on the crystal's structure and ground state.", "r²SCAN puts the magnetic metals Cr, Fe and Co too low in energy beside many of their compounds, so one that has been made can seem unstable, most of all where that element is among its competing phases.", "The magnetic orders were compared without spin–orbit coupling, which is strong on Ta, and can change which is lowest.", "r²SCAN can give a metal moments that are too large, or that the real one lacks, and can choose the wrong order."], "values": {"anisotropy_constant_MJ_per_m3": 1.52, "anisotropy_energy_meV_per_magnetic_atom": 0.18, "easy_axis": "c", "direction_is_clear_of_the_k_point_error": true, "anisotropy_field_T": 3.0, "magnetic_hardness_parameter": 1.09, "bound_on_the_energy_product_kJ_per_m3": 321, "spin_magnetisation_T": 1.27, "orbital_moments_μB": {"spins along c": {"La": -0.004, "Ta": -0.046, "Fe1": 0.073, "Fe2": 0.012, "Fe3": 0.052}, "spins along a": {"La": -0.007, "Ta": -0.046, "Fe1": 0.04, "Fe2": 0.035, "Fe3": 0.053}}}, "structure": {"cell": {"a": 4.976, "c": 23.97}, "sites": [["La", "3a", 0, 0, 0], ["Ta", "6c", 0, 0, 0.1452], ["Fe", "3b", 0, 0, 0.5], ["Fe", "6c", 0, 0, 0.3331], ["Fe", "18h", 0.1652, 0.8348, 0.2459]], "relaxed_in": "r²SCAN", "starting_structure": "a guess, made by putting other elements into a known structure and scaling its cell"}, "ground_state": {"method": "r²SCAN", "program": "dft", "energy_above_hull_meV_per_atom": 84, "magnetic_order": "ferrimagnetic"}, "notes_on_the_results": {"notes": ["Spin–orbit coupling is added to the collinear state by second variation. In r²SCAN the spin moments within atomic spheres are La −0.26, Ta −0.70, Fe1 2.29, Fe2 2.73, Fe3 2.49 μB. The magnetic atoms are taken to be those of Fe1, Fe2 and Fe3.", "The easy axis is c. Spins at right angles to it, along a, cost 0.180 meV per magnetic atom more, so K = 1.52 MJ/m³, to within about 0.44 from the k-points and their smearing.", "In meV per magnetic atom, the energy along a less that along c is made of +0.162 from spin–orbit coupling in second variation and +0.018 from the dipolar fields of every atom's moment (without a sample's shape). Half the change in each element's spin–orbit energy is La −0.016, Ta +0.327, Fe −0.108. That splits what two elements cause together equally between them, and would add up to the first part if second order were exact."]}, "run_times": {"this_property": ["r²SCAN single point with force-theorem magnetic anisotropy, 3 runs (12 atoms, 256 k-points, spin-polarised): from 31 s to 8.4 min (6,912-point k-mesh for the non-self-consistent bands) on 16 vCPUs, summing to 11 min.", "pymatgen, Ewald sums of magnetic dipoles: 1 s on 4 vCPUs (AMD EPYC).", "Together these used 2.8 vCPU-hours."]}}